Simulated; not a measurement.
{"formula": "Sr3CaSe4", "space_group": "Cmmm", "property": "large polarons", "method": {"name": "r²SCAN+rVV10, by Fröhlich's model and Feynman's solution of it, from the band masses, the Born charges and the vibrations at Γ, with the response to a field in r²SCAN", "program": "dft", "known_error": "In our tests on six simple semiconductors and halides, the electrons' coupling lay within 20% of the value that follows from measurements in five (listed by Devreese, arXiv:cond-mat/0004497) and was half of it in CuCl (whose measured phonon we took from memory), and holes, edges of d or f bands and compounds of Pb, Bi or Po weren't tested."}, "notes": ["Spin–orbit coupling is left out. Where an edge is made of the levels of Se, other than s levels, it can change that carrier's mass severalfold, and the other values change with the mass.", "Masses are in electron masses, at the polar phonons' energy from each band edge, and α is the Fröhlich coupling. The model leaves out short-range forces, which can trap a carrier whatever its α.", "Here k is in the reciprocal vectors of the cell that is given.", "The remaining notes are on the crystal's structure and ground state.", "The gap in r²SCAN+rVV10 is typically 20 to 30% too narrow, by our tests."], "values": {"electron_frohlich_coupling": null, "electron_polaron_binding_meV": null, "electron_polaron_mass_m_e": null, "hole_frohlich_coupling": 2.06, "hole_polaron_binding_meV": 57, "hole_polaron_mass_m_e": 1.1, "mean_longitudinal_polar_phonon_meV": 27}, "structure": {"cell": {"a": 8.717, "b": 12.323, "c": 4.357}, "sites": [["Sr", "2a", 0, 0, 0], ["Sr", "4f", 0.25, 0.25, 0.5], ["Ca", "2b", 0.5, 0, 0], ["Se", "4h", 0.2585, 0, 0.5], ["Se", "4i", 0, 0.2544, 0]], "relaxed_in": "r²SCAN+rVV10", "starting_structure": "a calculated one from the Alexandria database"}, "ground_state": {"method": "r²SCAN+rVV10", "program": "dft", "energy_above_hull_meV_per_atom": 12, "magnetic_order": "none"}, "notes_on_the_results": {"notes": ["ε∞ is 4.82 and ε₀ is 10.5, and 1/ε∞ − 1/ε₀, as a mean over directions, is 0.113. The longitudinal polar modes that screen most lie between 24 and 28 meV.", "Electrons, at the zone-boundary point k = (0, 1, 0.5): the conductivity mass is 0.40, and α uses ⟨√m⟩² = 0.43, over 2 bands. Summed over the polar modes, α is 1.65, and with a mean phonon of 27 meV the length √(ħ/2mω) is 18.2 Å. The polaron is bound by 45.6 meV, and its mass is 0.55. The bands' mixing, which is left out, would make the polaron heavier. None of these numbers for the electrons counts as a value, since in r²SCAN+rVV10 another valley at Γ, or a flat stretch of the band, lies within 0.05 eV of their edge, and the model leaves that out.", "Holes, at Γ: the conductivity mass is 0.76, and α uses ⟨√m⟩² = 0.66, over 3 bands. Summed over the polar modes, α is 2.06, and with a mean phonon of 27 meV the length √(ħ/2mω) is 14.6 Å. The polaron is bound by 57.2 meV, and its mass is 1.1. The bands' mixing, which is left out, would make the polaron heavier. By direction and band, the masses run from about 0.21 to 1.2 or more, so one mass stands for them only roughly."]}, "run_times": {"this_property": ["r²SCAN+rVV10 finite-difference Γ-point phonons with their ground state (8 atoms, 54 k-points): 30 s on 16 vCPUs (AMD EPYC).", "r²SCAN DFPT permittivity and Born charges with their ground state (8 atoms, 54 k-points, further k-points of its own for the field's response): 12 s on 16 vCPUs (AMD EPYC).", "r²SCAN+rVV10 single point with band energies, 4 runs (8 atoms, 54 k-points): from 9 s (bands at 4 k-points) to 15 s (bands at 56 k-points) on 4 vCPUs (AMD EPYC), summing to 50 s.", "Together these used 15 vCPU-minutes."]}}